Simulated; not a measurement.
{"series": "H on the dangling bonds in a stack of HfO₂/SiO₂ on Si(110)", "what_changes": "the site", "about": "These values are gathered from the members' own records, and the series may have further members that aren't given here. A pair of members is compared in the methods that have both. The methods disagree on it if two put it in opposite orders, each by more than any stated margin, and it's otherwise too close to tell if one is within that margin. Signs are counted likewise. A percentage is null where the mean size is within the margin. Agreement between methods doesn't show that they're right.", "quantities": [{"quantity": "the binding energy against the free atoms or radicals, in eV, with the Fermi level at mid-gap in Si", "methods_and_checks": ["Plane-wave PAW DFT, with waves that fade out about a cutoff of 510 eV and end at 561, the one k-point (¼, ¼, ¼) and 0.01 eV of Gaussian smearing. The meta-GGA r²SCAN and the screened hybrid HSE06 each relaxed all the atoms, at a fixed lattice. The learned potential PET-MAD proposed the forms. Each defect is in its lowest held charge, and a group such as OH is whole unless a note says otherwise. A layer's band edges are calculated apart, in the same functional on a k-mesh, and lined up by the potential at its inner atoms. They are the bulk material's, and lack a thin layer's confinement, though a monolayer's are those of the lone sheet. A crystal's have r²SCAN's shift from spin–orbit coupling, which nothing else has, and a glass's lie in the tails of its bands. Against 10 measured activation energies of H₂'s reaction with dangling bonds and of the H's loss, with zero-point terms, HSE06 was 0.35 eV off on average (16% of their size). That missed our marks, but beat predicting no change between like cases. The others' mean misses were: HISS 0.36 eV (17%), r²SCAN 0.39 eV (18%). At the Si and Ge of a channel, its barriers counted from H₂ in the gas were on average 0.33 eV too low (21%), and its energies to free an H atom 0.48 eV too high (18%). Some of the measured barriers count from H₂ dissolved in the oxide, which could move that first error by 0.1 eV (6%) either way. Those are all in Si, SiGe, SiC or SiO₂, and no other material's, passivant's or step's energy was checked. r²SCAN's anharmonic X–H stretches were on average 2.6% from 12 measured ones, some of them on free surfaces. That failed our check, as it did no better between like cases than predicting no change. Against 10 measured levels of dangling bonds at Si and SiC under SiO₂, HSE06 was 0.58 eV off on average (28% of the gap). That failed our check, as it did no better between like cases than predicting no change. On Si its +1/0 levels were on average 0.31 eV too low (28%), and its 0/−1 levels 0.13 eV too high (12%). On SiC those of a C adatom over a second-layer C, which may not be the measured centre, were 2.01 eV too high (62%). Against 46 measured levels of main-group defects in bulk crystals, placed in the middle of such stacks' channels, HSE06 gave a value for 43, and was 0.13 eV off on average (7% of the gap). That missed our marks, but beat predicting no change between like cases. Against 24 measured levels of transition metals placed likewise, HSE06 was 0.18 eV off on average (13% of the gap). That passed our check. Against 9 measured levels in insulators, which are less surely assigned, HSE06 gave a value for 7, and was 0.54 eV off on average (8% of the insulator's calculated gap), mostly too low. That missed our marks, but beat predicting no change between like cases. Against 36 measured valence offsets at insulators, HSE06 was 0.73 eV off on average (36% of their size), mostly too low. That missed our marks, but beat predicting no change between like cases. HSE06's isotropic hyperfine couplings were a median of 22% from 9 measured ones. That missed our marks, but beat predicting no change between like cases. For HfO₂/SiO₂ on Si(110), the HSE06 barrier for holes from Si into amorphous SiO₂, as a mean over its interfaces, is 0.91 eV (20%) under the median of 4 laboratories' measurements. For HfO₂/SiO₂ on Si(110), the HSE06 barrier for holes from amorphous HfO₂ into amorphous SiO₂, as a mean over its interfaces, is 0.26 eV (25%) under the median of 2 laboratories' measurements. For HfO₂/SiO₂ on Si(110), the HSE06 barrier for electrons from the valence edge of Si into amorphous SiO₂, as a mean over its interfaces, is 0.33 eV (8%) under the median of 2 laboratories' measurements."], "members": [{"member": "a dangling bond on Si, backed by three Si (a centre of the Pb family), at H106, 0.9 Å into the Si from interface 1, the upper (110) face of Si under SiO₂", "note": "Bare: In charge +1 the atoms ended in different forms in HSE06 and r²SCAN, so part of their difference is one of structure.", "HSE06": 3.0, "HISS": 3.08, "r²SCAN": 3.01}, {"member": "a dangling bond on Si, backed by three Si (a centre of the Pb family), at H120, 0.6 Å into the Si from interface 4, the lower (110) face of Si under SiO₂", "HSE06": 3.43, "HISS": 3.48, "r²SCAN": 3.43}], "agreement": {"margin": 0.05, "all methods": {"on_each_member's_sign": {"agree": 2, "disagree": 0}, "on_each_pair's_order": {"agree": 1, "disagree": 0}}, "HISS against HSE06": {"on_each_member's_sign": {"agree": 2, "disagree": 0}, "on_each_pair's_order": {"agree": 1, "disagree": 0}, "mean_difference": 0.065, "mean_absolute_difference_as_percent_of_the_mean_size": 2.0, "mean_absolute_difference_in_changes_between_members_as_percent_of_their_mean_size": 7.0}, "r²SCAN against HSE06": {"on_each_member's_sign": {"agree": 2, "disagree": 0}, "on_each_pair's_order": {"agree": 1, "disagree": 0}, "mean_difference": 0.005, "mean_absolute_difference_as_percent_of_the_mean_size": 0.2, "mean_absolute_difference_in_changes_between_members_as_percent_of_their_mean_size": 2.3}}}, {"quantity": "the energy that passivation takes up, in eV, with atoms exchanged with their elements and the Fermi level at mid-gap in Si", "methods_and_checks": ["Plane-wave PAW DFT, with waves that fade out about a cutoff of 510 eV and end at 561, the one k-point (¼, ¼, ¼) and 0.01 eV of Gaussian smearing. The meta-GGA r²SCAN and the screened hybrid HSE06 each relaxed all the atoms, at a fixed lattice. The learned potential PET-MAD proposed the forms. Each defect is in its lowest held charge, and a group such as OH is whole unless a note says otherwise. A layer's band edges are calculated apart, in the same functional on a k-mesh, and lined up by the potential at its inner atoms. They are the bulk material's, and lack a thin layer's confinement, though a monolayer's are those of the lone sheet. A crystal's have r²SCAN's shift from spin–orbit coupling, which nothing else has, and a glass's lie in the tails of its bands. Against 10 measured activation energies of H₂'s reaction with dangling bonds and of the H's loss, with zero-point terms, HSE06 was 0.35 eV off on average (16% of their size). That missed our marks, but beat predicting no change between like cases. The others' mean misses were: HISS 0.36 eV (17%), r²SCAN 0.39 eV (18%). At the Si and Ge of a channel, its barriers counted from H₂ in the gas were on average 0.33 eV too low (21%), and its energies to free an H atom 0.48 eV too high (18%). Some of the measured barriers count from H₂ dissolved in the oxide, which could move that first error by 0.1 eV (6%) either way. Those are all in Si, SiGe, SiC or SiO₂, and no other material's, passivant's or step's energy was checked. r²SCAN's anharmonic X–H stretches were on average 2.6% from 12 measured ones, some of them on free surfaces. That failed our check, as it did no better between like cases than predicting no change. Against 10 measured levels of dangling bonds at Si and SiC under SiO₂, HSE06 was 0.58 eV off on average (28% of the gap). That failed our check, as it did no better between like cases than predicting no change. On Si its +1/0 levels were on average 0.31 eV too low (28%), and its 0/−1 levels 0.13 eV too high (12%). On SiC those of a C adatom over a second-layer C, which may not be the measured centre, were 2.01 eV too high (62%). Against 46 measured levels of main-group defects in bulk crystals, placed in the middle of such stacks' channels, HSE06 gave a value for 43, and was 0.13 eV off on average (7% of the gap). That missed our marks, but beat predicting no change between like cases. Against 24 measured levels of transition metals placed likewise, HSE06 was 0.18 eV off on average (13% of the gap). That passed our check. Against 9 measured levels in insulators, which are less surely assigned, HSE06 gave a value for 7, and was 0.54 eV off on average (8% of the insulator's calculated gap), mostly too low. That missed our marks, but beat predicting no change between like cases. Against 36 measured valence offsets at insulators, HSE06 was 0.73 eV off on average (36% of their size), mostly too low. That missed our marks, but beat predicting no change between like cases. HSE06's isotropic hyperfine couplings were a median of 22% from 9 measured ones. That missed our marks, but beat predicting no change between like cases. For HfO₂/SiO₂ on Si(110), the HSE06 barrier for holes from Si into amorphous SiO₂, as a mean over its interfaces, is 0.91 eV (20%) under the median of 4 laboratories' measurements. For HfO₂/SiO₂ on Si(110), the HSE06 barrier for holes from amorphous HfO₂ into amorphous SiO₂, as a mean over its interfaces, is 0.26 eV (25%) under the median of 2 laboratories' measurements. For HfO₂/SiO₂ on Si(110), the HSE06 barrier for electrons from the valence edge of Si into amorphous SiO₂, as a mean over its interfaces, is 0.33 eV (8%) under the median of 2 laboratories' measurements."], "members": [{"member": "a dangling bond on Si, backed by three Si (a centre of the Pb family), at H106, 0.9 Å into the Si from interface 1, the upper (110) face of Si under SiO₂", "note": "Bare: In charge +1 the atoms ended in different forms in HSE06 and r²SCAN, so part of their difference is one of structure.", "HSE06": -0.73, "HISS": -0.81, "r²SCAN": -0.68}, {"member": "a dangling bond on Si, backed by three Si (a centre of the Pb family), at H120, 0.6 Å into the Si from interface 4, the lower (110) face of Si under SiO₂", "HSE06": -1.17, "HISS": -1.22, "r²SCAN": -1.1}], "agreement": {"margin": 0.05, "all methods": {"on_each_member's_sign": {"agree": 2, "disagree": 0}, "on_each_pair's_order": {"agree": 1, "disagree": 0}}, "HISS against HSE06": {"on_each_member's_sign": {"agree": 2, "disagree": 0}, "on_each_pair's_order": {"agree": 1, "disagree": 0}, "mean_difference": -0.065, "mean_absolute_difference_as_percent_of_the_mean_size": 6.8, "mean_absolute_difference_in_changes_between_members_as_percent_of_their_mean_size": 6.8}, "r²SCAN against HSE06": {"on_each_member's_sign": {"agree": 2, "disagree": 0}, "on_each_pair's_order": {"agree": 1, "disagree": 0}, "mean_difference": 0.06, "mean_absolute_difference_as_percent_of_the_mean_size": 6.3, "mean_absolute_difference_in_changes_between_members_as_percent_of_their_mean_size": 4.5}}}]}